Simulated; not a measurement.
{"formula": "Sc4P3", "space_group": "I-43d", "property": "relaxed structure and formation energy", "method": {"name": "r²SCAN", "program": "dft", "known_error": "On compounds other than oxides and halides in our tests, it missed measured formation enthalpies by 0.06 eV per atom and volumes by 1.6% on average. Its competing phases and elements may have used any of our builds. Put on one zero, their energies agreed within 0.13 meV per atom in nine of ten, but about one magnetic run in fifty ended in another state."}, "notes": ["A learned potential took the relaxation's first steps, and DFT finished it. No distortion of lower symmetry was looked for, except any that an order of spins or orbitals brings, so the crystal may be unstable against one.", "The hull is built from a list of measured and predicted phases of these elements, in the same method. Most of those were relaxed by a learned potential and then loosely by DFT, which in a few left the potential's cell as it was.", "In our tests the cohesive energies of 22 transition metals missed by 0.4 eV per atom on average, and a compound carries its elements' errors in proportion.", "The states at the Fermi level are averaged over about 0.1 eV.", "The formation energy is relative to hcp Sc (ferromagnetic in r²SCAN, unlike the real metal; the moments lower that metal by about 40 meV per Sc atom) and black P (measured enthalpies usually start from red P or else from white P, which lies higher).", "Our list of phases has no other structure of this formula, so none was compared."], "structure": {"cell": {"a": 7.929}, "sites": [["Sc", "16c", 0.0676, 0.0676, 0.0676], ["P", "12a", 0.375, 0, 0.25]], "relaxed_in": "r²SCAN", "before_relaxation": {"source": "a calculated one, made by putting other elements into a structure from the Materials Project or the Crystallography Open Database and relaxing it with the learned potential PET-OMat", "space_group": "I-43d", "cell": {"a": 7.939}, "sites": [["Sc", "16c", 0.0677, 0.0677, 0.0677], ["P", "12a", 0.375, 0, 0.25]]}}, "values": {"formation_energy_eV_per_atom": -1.458, "energy_above_hull_meV_per_atom": 43, "cohesive_energy_eV_per_atom": 5.21, "band_gap_eV": 0.0, "states_at_fermi_level_per_eV_per_atom": 0.92, "unenhanced_sommerfeld_coefficient_mJ_per_K2_per_mol_of_atoms": 2.16, "density_g_per_cm3": 3.63, "volume_Å3_per_atom": 17.81, "magnetic_order": "none", "dimensions_of_bonding": 3, "is_polar": false, "nearest_neighbours_Å": {"Sc–P": 2.61}, "neighbours": {"Sc": "6 P (3 at 2.61 and 3 at 2.88 Å) and 5 Sc (3 at 3.08 and 2 at 3.43 Å) [ScP₆ octahedron, uneven bonds, angles 80 to 107°]", "P": "8 Sc (4 at 2.61 and 4 at 2.88 Å)"}, "lowest_mixture_of_other_formulas": [{"formula": "Sc3P2", "space_group": "Pnma", "share_of_atoms": 0.714, "formation_energy_eV_per_atom": -1.425, "structure_is_from": "the Materials Project"}, {"formula": "ScP", "space_group": "Fm-3m", "share_of_atoms": 0.286, "formation_energy_eV_per_atom": -1.693, "structure_is_from": "the Materials Project"}], "energy_above_that_mixture_meV_per_atom": 43}, "notes_on_the_results": {"notes": ["Through its 6 P, Sc shares faces with 5 Sc, edges with 6 Sc, and corners with 15 Sc (Sc–P–Sc 132 to 160°).", "The relaxed crystal is itself among the listed phases, one from OQMD.", "No lower state came from starting with parallel or opposed spins."]}, "run_times": {"relaxation_and_ground_state": ["The learned potential PET-MAD, first guess at the structure, which DFT may not use (14 atoms): 15 s on 4 vCPUs (Intel Xeon).", "r²SCAN single point, 13 runs (14 atoms): from 7 s (5×5×5 k-mesh, light settings) to 29 s (5×5×5 k-mesh, spin-polarised, light settings) on 4 vCPUs (AMD EPYC), summing to 3.8 min.", "r²SCAN single point, 4 runs (28 atoms, 108 k-points, spin-polarised, light settings): 9 to 29 s each on 16 vCPUs (AMD EPYC), summing to 75 s.", "r²SCAN relaxation (14 atoms, 6×6×6 k-mesh, 5 steps): 9 s on 16 vCPUs (AMD EPYC).", "r²SCAN single point with band energies (14 atoms, 6×6×6 k-mesh, bands at 50 k-points): 20 s on 4 vCPUs (AMD EPYC).", "Together these used 40 vCPU-minutes."]}}